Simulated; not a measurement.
{"formula": "CoRh2Pt9", "space_group": "P4/mmm", "property": "magnetic moments under pressure", "method": {"name": "r²SCAN, from cells of slightly less and more volume with the shape and atoms relaxed, at 0 K", "program": "dft", "known_error": "In our tests of r²SCAN on three strongly magnetic metals, the net moment's fall with pressure was within 12% of the measured one in two of them, but three times too small in YFe₂, and in 29 crystals whose d ln m/d ln V was 1 or more, another meta-GGA found no magnetic order in half, and typically differed by a factor of two in the rest."}, "notes": ["The values leave out spin–orbit coupling.", "The remaining notes are on the crystal's structure and ground state.", "r²SCAN puts the magnetic metals Cr, Fe and Co too low in energy beside many of their compounds, so one that has been made can seem unstable, most of all where that element is among its competing phases.", "r²SCAN can give a metal moments that are too large, or that the real one lacks, and can choose the wrong order."], "values": {"log_moment_slope_with_log_volume": 5.68, "hydrostatic_bulk_modulus_GPa": 255}, "structure": {"cell": {"a": 3.892, "c": 11.71}, "sites": [["Co", "1a", 0, 0, 0], ["Rh", "2g", 0, 0, 0.3366], ["Pt", "1c", 0.5, 0.5, 0], ["Pt", "2e", 0, 0.5, 0.5], ["Pt", "2h", 0.5, 0.5, 0.3291], ["Pt", "4i", 0, 0.5, 0.1629]], "relaxed_in": "r²SCAN", "starting_structure": "a calculated one from the Alexandria database"}, "ground_state": {"method": "r²SCAN", "program": "dft", "energy_above_hull_meV_per_atom": 10, "magnetic_order": "antiferromagnetic"}, "notes_on_the_results": {"notes": ["With 2% less and more volume (steps of 0.02 in ln V), and the shape and atoms relaxed, in the same magnetic order, the pressure changes by +5.40 and −4.81 GPa, which is a bulk modulus of 255 GPa. Each 1% of volume changes a by 0.33% and c by 0.35%.", "The integral of the spin density's size, which is 0.43 μB per atom, changes by −11.99% when squeezed and by +10.71% when stretched, so d ln m/d ln V is 5.68."]}, "run_times": {"this_property": ["r²SCAN relaxation in a fixed cell, 7 runs (24 atoms, 324 k-points, spin-polarised): from 40 s (2 steps) to 2.2 min (3 steps) on 16 vCPUs, summing to 10 min."]}}